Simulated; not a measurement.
{"film": "amorphous MgSiO₃", "guest": "In", "charge": "+1", "method": "Plane-wave PAW DFT in our DFT code, at Γ, in fixed periodic cells with one added atom of the guest. Many starts were proposed by a learned potential, and r²SCAN found every structure here, with a cutoff of 330 eV, coarse grids and a held total spin. Energies are single points at those structures, with a free spin and the program's search for lower electronic states, in r²SCAN, r²SCAN+rVV10 and PBEsol at 570 eV, and in HSE06 and DD-PBE0 at 510 eV. (The cutoffs are smooth, and the program's warnings quote their upper ends, 10% higher.) Another method may prefer another site, spin or path than r²SCAN's. DD-PBE0 is PBE0 with 1/ε∞ of exact exchange, here 0.4. A full shell with a wide gap was tested for a magnetic state only in r²SCAN. There is no spin–orbit coupling, and no thermal or zero-point term. A cell's highest filled and lowest empty Kohn–Sham levels are given where they lie at the guest, shifted for its images, which can put them outside the gap.", "cells": "The film is modelled by 5 periodic cells, with no surface, which were chosen from 8 for a low energy and a wide gap. They were quenched from the melt, with springs to keep hot anions from pairing: 5 by the learned potential NEP89, under 1 GPa, at a median of about 9 K/ps. The learned potential PET-MAD-S 1.6 then annealed each briefly and kept whichever of 210 or more local disturbances lowered it, and r²SCAN+rVV10 relaxed it to zero stress. This record uses 2 of them.", "check_against_measurements": "This film and charge haven't been checked. In the method's main check, which it missed, singly charged ions' barriers in SiO₂ and As₂Se₃ were about a quarter too low. Six looser comparisons were from 56% too low to 31% too high, and four disputed or doubtful measurements were missed by factors of 2 to 9.", "known_errors": "Cells' barriers scatter by a median 21% of their mean. A missed chain leaves a barrier too high, and a missed site too low. Searched twice as hard from another seed, 11 barriers under 2.8 eV moved by a mean of 7% (37% at worst). Higher ones are usually too high: 11 moved by a mean of 12% (39% at worst), mostly downwards. The RPA, at r²SCAN's structures, differed from 113 full shells' barriers by a mean of 4%, and VASP's r²SCAN from 14 barriers by 1%. In cells four times as large, 9 barriers at charge +1 moved by a mean of 1.4%, and 3 other saddles weren't found again. Real films have rarer and deeper traps, and other defects, than a few small cells do.", "film_alone": {"atoms_in_a_cell": {"Mg": 22, "O": 66, "Si": 22}, "density_g_per_cm3": 2.81, "r²SCAN_permittivity_at_Γ_as_a_median_of_three_cells": {"static": 7.14, "optical": 2.53}, "gap_at_Γ_eV": {"r²SCAN": 4.49, "r²SCAN+rVV10": 4.39, "PBEsol": 3.8, "HSE06": 5.57, "DD-PBE0": 7.84}}, "definitions": "A cell's barrier is the highest top on the lowest chain of hops found that takes the guest from its lowest site to a site at least 10 Å away, and counts from the lowest site. The search, in r²SCAN, pulled the guest from the low sites in many directions, ran elastic bands between some of them, converged the saddles that mattered, and relaxed to both sides of each. The other methods were run only at the first site and r²SCAN's one or two highest tops, so they can miss their own highest. It's that atom's own barrier, with no field and no other defect. The charge is the whole cell's, and the barrier has no correction for its images. The film's strain energy is that of its atoms as they stand, with the guest taken away, over the untouched film. Its lasting change compares the last site with the first, each emptied and relaxed. Two of the film's atoms count as bonded up to 0.33 Å over their covalent radii's sum, unless both are Si, Ge, B or P and they share two or more N, O or C neighbours. A bond is listed as broken or made only if their distance also changes by over 0.5 Å, and a metal's contacts with metals, Si or Ge aren't listed.", "this_charge's_mean_energy_over_the_stablest_at_mid-gap_eV": {"r²SCAN": 0.0, "HSE06": 0.0}, "methods_spread_percent_of_r²SCAN's": 6, "methods_agree_on_the_cells'_order": true, "by_cell": {"cell 1": {"search": "4 paths that a learned potential proposed, 223 pulls and 10 bands met 79 sites and 23 converged saddles, in 8,630 force calls, of which the last 4,991 gained little or nothing.", "r²SCAN": {"lowest_site": {"film's_bonds_changed": {"broken": {"Mg–O": 1}, "made": {"Mg–O": 3}}, "neighbours_Å": "O 2.42, O 2.44, O 2.67", "guest's_Bader_charge_e": 0.83, "cell's_moment_μB": 0, "highest_filled_level": {"over_the_film's_valence_edge_eV": 0.77, "share_on_the_guest": 0.47}, "film's_strain_energy_eV": 0.71, "atoms_within_3.6_Å_of_the_guest_xyz": "O 1.24 -2.04 0.44; O 2.27 0.90 0.07; O -1.08 -0.21 -2.43; O 1.42 -0.24 2.65; Mg 0.63 -2.03 2.22; O 0.61 2.91 0.78; O -1.02 0.66 2.85; O -1.40 -2.06 1.87; Si 2.15 2.40 0.75; Mg -0.86 3.34 -0.50; Mg -2.54 -0.59 2.35; O -1.90 2.39 -1.85"}, "highest_top": {"distance_from_the_lowest_site_Å": 8.7, "film's_bonds_changed_since_then": {"broken": {"Mg–O": 6}, "made": {"Mg–O": 5}}, "neighbours_Å": "O 2.28, O 2.42, O 2.58", "guest's_Bader_charge_e": 0.86, "cell's_moment_μB": 0, "highest_filled_level": {"over_the_film's_valence_edge_eV": 1.08, "share_on_the_guest": 0.49}, "film's_strain_energy_eV": 2.69, "atoms_within_3.6_Å_of_the_guest_xyz": "O -1.27 0.76 -1.73; O 2.24 -0.92 0.17; O 1.68 0.74 -1.82; O -2.22 1.33 0.74; O -1.27 -0.66 2.28; O 0.50 -2.47 1.46; Si -2.57 1.05 -0.88; Si 2.81 0.24 -0.81; Mg 0.07 2.13 -2.17; O -0.11 -2.47 -1.89; Si 2.13 -2.07 1.30; Si -2.47 0.40 2.07; Mg -0.50 -3.33 -0.17; Si -0.69 -2.14 2.67; O 2.27 0.82 2.64"}, "hops": [{"top_eV": 2.08, "neighbours_at_the_top_Å": "O 2.37, O 2.51, O 2.54, Mg 2.55, O 2.58", "next_site_eV": 0.51, "neighbours_there_Å": "O 2.18, O 2.46, O 2.64, Mg 2.84", "guest_moves_Å": 5.1, "film's_largest_move_Å": 1.5, "lesser_sites_passed": 4}, {"top_eV": 1.7, "neighbours_at_the_top_Å": "O 2.22, O 2.63, O 2.66, O 2.67", "next_site_eV": 0.88, "neighbours_there_Å": "O 2.28, O 2.41", "guest_moves_Å": 3.0, "film's_largest_move_Å": 0.6}, {"top_eV": 1.22, "top_is": "the highest point of a pull or a band, as no saddle converged", "neighbours_at_the_top_Å": "O 2.23, O 2.40", "next_site_eV": 0.97, "neighbours_there_Å": "O 2.21, O 2.45, O 2.48", "guest_moves_Å": 1.3, "film's_largest_move_Å": 0.9, "lesser_sites_passed": 1}, {"top_eV": 3.79, "neighbours_at_the_top_Å": "O 2.28, O 2.42, O 2.58", "next_site_eV": 2.88, "neighbours_there_Å": "O 2.21, O 2.42, O 2.46, O 2.57, Mg 2.80", "guest_moves_Å": 4.2, "film's_largest_move_Å": 2.0, "lesser_sites_passed": 1}, {"top_eV": 3.67, "neighbours_at_the_top_Å": "O 2.18, O 2.27, O 2.52, O 2.62, Mg 2.99", "next_site_eV": 3.12, "neighbours_there_Å": "O 2.10, O 2.23, O 2.58, O 2.65, Mg 2.68", "guest_moves_Å": 1.6, "film's_largest_move_Å": 1.3}], "film's_bonds_changed_at_the_end": {"broken": {"Mg–O": 9}, "made": {"Mg–O": 9}}, "lasting_change_in_the_film_eV": 1.23}}, "cell 2": {"search": "7 paths that a learned potential proposed, 223 pulls and 11 bands met 84 sites and 27 converged saddles, in 9,544 force calls, of which the last 5,028 gained little or nothing.", "r²SCAN": {"lowest_site": {"film's_bonds_changed": {"broken": {"Mg–O": 6}, "made": {"Mg–O": 6}}, "neighbours_Å": "O 2.33, O 2.54, O 2.68", "guest's_Bader_charge_e": 0.81, "cell's_moment_μB": 0, "highest_filled_level": {"over_the_film's_valence_edge_eV": 0.55, "share_on_the_guest": 0.52}, "film's_strain_energy_eV": 0.42, "atoms_within_3.6_Å_of_the_guest_xyz": "O 1.73 -0.72 1.38; O -0.28 -2.28 1.08; O 0.56 2.03 1.65; O -1.61 0.61 2.14; O 0.41 2.70 -0.96; O 1.60 0.83 -2.45; Si 1.17 -2.15 1.85; Si -0.37 1.46 2.83; O -0.02 -1.08 -3.12; Mg -1.60 2.53 -1.48; Si 1.73 2.28 -1.73; Mg 2.28 0.89 2.38; Si -2.88 1.30 1.34; Mg 0.50 -3.37 -0.59; Si 0.32 0.48 -3.43; O -2.37 2.56 0.48; O -3.52 0.14 0.39"}, "highest_top": {"distance_from_the_lowest_site_Å": 9.1, "film's_bonds_changed_since_then": {"broken": {"Mg–O": 12}, "made": {"Mg–O": 10}}, "neighbours_Å": "O 2.17, O 2.66, Si 2.79", "guest's_Bader_charge_e": 0.84, "cell's_moment_μB": 0, "highest_filled_level": {"over_the_film's_valence_edge_eV": 0.33, "share_on_the_guest": 0.44}, "film's_strain_energy_eV": 2.05, "atoms_within_3.6_Å_of_the_guest_xyz": "O 2.13 0.39 -0.15; O -1.80 -1.90 0.46; O -1.53 2.22 0.40; Si -2.38 -1.16 -0.87; O -1.42 -1.04 -2.17; Mg 1.73 2.29 -0.11; Si 3.02 -0.63 0.67; O -3.14 0.23 -0.33; O 2.23 -1.13 2.01; O 0.57 2.75 -1.70; O 1.81 0.08 -2.77; Si -2.71 1.79 -0.64"}, "hops": [{"top_eV": 0.52, "neighbours_at_the_top_Å": "O 2.21, Mg 3.14", "next_site_eV": 0.04, "neighbours_there_Å": "O 2.22", "guest_moves_Å": 3.2, "film's_largest_move_Å": 1.3, "lesser_sites_passed": 1}, {"top_eV": 2.15, "neighbours_at_the_top_Å": "O 2.23, O 2.43, O 2.50", "next_site_eV": 1.19, "neighbours_there_Å": "O 2.34, O 2.47, O 2.48, O 2.50, O 2.60, Mg 2.80", "guest_moves_Å": 4.3, "film's_largest_move_Å": 0.4}, {"top_eV": 1.91, "neighbours_at_the_top_Å": "O 2.44, O 2.51, O 2.57, Mg 2.78", "next_site_eV": 1.13, "neighbours_there_Å": "O 2.42, O 2.45, O 2.51, O 2.51, O 2.62, Mg 2.83", "guest_moves_Å": 0.2, "film's_largest_move_Å": 1.8, "lesser_sites_passed": 2}, {"top_eV": 2.84, "neighbours_at_the_top_Å": "O 2.13, O 2.29, O 2.35, Mg 2.61", "next_site_eV": 2.42, "neighbours_there_Å": "O 2.14, O 2.17, O 2.21, Mg 2.77, Mg 3.00", "guest_moves_Å": 3.5, "film's_largest_move_Å": 2.2, "lesser_sites_passed": 1}, {"top_eV": 2.57, "neighbours_at_the_top_Å": "O 2.11, O 2.17, O 2.59, Mg 2.84, Mg 3.30", "next_site_eV": 2.33, "neighbours_there_Å": "O 2.15, O 2.23, O 2.44, Si 2.87", "guest_moves_Å": 1.1, "film's_largest_move_Å": 1.0}, {"top_eV": 3.15, "neighbours_at_the_top_Å": "O 2.17, O 2.66, Si 2.79", "next_site_eV": 0.6, "neighbours_there_Å": "O 2.32, Mg 3.36", "guest_moves_Å": 3.5, "film's_largest_move_Å": 1.6}], "film's_bonds_changed_at_the_end": {"broken": {"Mg–O": 8}, "made": {"Mg–O": 7}}, "lasting_change_in_the_film_eV": 0.42}}}, "doubts": ["Some of these results are doubtful; see the notes after them."], "notes_on_the_results": {"doubts": ["In cell 1 the guest leaves the film damaged, so a lower way probably exists, which may be a collective one.", "In cell 1 a clearly lower chain also goes 10 Å, but was followed only as far as a shallow site, so the barrier may be too high."]}, "run_times": ["further relaxations at one charge, in r²SCAN at the searches' cutoff, in our DFT code, 2 runs (111 atoms): 48 to 53 s each on one H100.", "a stretch of the search for hops, in r²SCAN at the searches' cutoff, in our DFT code, 4 runs (111 atoms): 305 to 545 s each on one H100.", "searches for saddles and their ends with a learned potential, and not DFT, 4 runs (111 atoms): 188 to 469 s each on one shared H100.", "saddles from proposed paths, in r²SCAN at the searches' cutoff, in our DFT code, 2 runs (111 atoms): 58 to 101 s each on one H100.", "bands that could complete a lower chain, in r²SCAN at the searches' cutoff, in our DFT code (111 atoms): 29 s on one H100.", "single points in r²SCAN, with the search for lower states, in our DFT code, 8 runs (110 to 111 atoms): 139 to 369 s each on 8 vCPUs (AMD EPYC 9755).", "single points in r²SCAN, then r²SCAN+rVV10, then PBEsol, with the search for lower states, in our DFT code, 5 runs (111 atoms): 82 to 188 s each on 8 vCPUs (AMD EPYC 9755).", "single points in HSE06, then DD-PBE0, with the search for lower states, in our DFT code, 5 runs (111 atoms): 15 to 22 s each on one H100.", "relaxations of the film with the guest taken out, in r²SCAN at the searches' cutoff, in our DFT code, 2 runs (110 atoms): 287 to 399 s each on 4 vCPUs (AMD EPYC 9755)."]}